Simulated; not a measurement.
{"formula": "TiS3", "space_group": "P2_1/m", "property": "the electronic and static permittivities, Born charges and optical vibrations at Γ", "method": {"name": "the dielectric response, starting from the crystal as relaxed in PBE0", "program": "our DFT code", "run_in": "PBE0", "as_run": ["Our DFT code calculated the response to a field and the vibrations at Γ by perturbation theory in PBE0, for the relaxed crystal. The force constants come from a coarser k-mesh than usual, and are corrected by the change that r²SCAN shows between the two."], "by_quantity": ["birefringence: PBE0, of the electrons alone, at long wavelengths; in size", "refractive index: PBE0, of the electrons alone, at long wavelengths"], "in_general": "Perturbation theory gives the electronic permittivity and, except in most magnets, the Born charges. Where it can't take the ground state's functional, another stands in. Harmonic vibrations give the ions' part. Against measurements, r²SCAN's electronic permittivity was typically 5% off (HSE06's 2%), at worst 31% high or 66% low, and the top frequency 3%. Across 120 crystals, r²SCAN's static permittivity was typically 4% off below 20, and 21% above. Our DFT code gives the electrons' response and force constants. A repeat uses VASP. Our own scripts take slopes where runs give only forces or Berry phases, impose symmetry and sum rules, find the modes, and apply Gonze and Lee's formulas."}, "notes": ["Our DFT code calculated the response to a field and the vibrations at Γ by perturbation theory in PBE0, for the relaxed crystal. The force constants come from a coarser k-mesh than usual, and are corrected by the change that r²SCAN shows between the two."], "values": {"electronic_permittivity": 7.36, "static_permittivity": 10.5, "refractive_index": 2.712, "birefringence": 1.034, "lowest_optical_vibration_at_Γ_in_cm⁻¹": 79, "highest_vibration_at_Γ_without_the_longitudinal_shift_in_cm⁻¹": 596, "highest_vibration_at_Γ_with_the_longitudinal_shift_in_cm⁻¹": 596}, "structure": {"cell": {"a": 5.005, "b": 3.396, "c": 9.498, "beta": 96.47}, "sites": [["Ti", "2e", 0.2199, 0.25, 0.3596], ["S", "2e", 0.0156, 0.25, 0.7981], ["S", "2e", 0.6111, 0.25, 0.7976], ["S", "2e", 0.7403, 0.25, 0.4543]], "relaxed_in": "PBE0", "starting_structure": "a measured one from the Crystallography Open Database"}, "notes_on_the_results": {"notes": ["Electronic permittivity ε∞, with the ions held: 9.71 along b, and from 4.33 to 8.03 in the plane of a and c, with a mean of 7.36. Well below the gap and above the vibrations, the mean gives a refractive index of 2.712, and the birefringence is 1.034. Light that passes straight through the layers has indices of 2.833 and 3.116, which differ by 0.283.", "Born charges in e, as means over directions: Ti +3.06 (principal values +1.21, +2.41 and +5.57), S1 −0.70 (principal values −1.58, −0.67 and +0.16), S2 −0.67 (principal values −1.58, −0.63 and +0.20), S3 −1.69 (principal values −2.40, −1.99 and −0.68).", "Static permittivity, with the ions free and the cell held: 16.9 along b, and from 4.53 to 10.2 in the plane of a and c, with a mean of 10.5. For a field straight across the layers it is 4.53. Of the 3.18 that the ions add to the mean, 2.38 comes from the vibration at 290 cm⁻¹ (kinetic energy 65% Ti and 35% S), 0.39 from that at 207 cm⁻¹ (97% S) and 0.30 from that at 335 cm⁻¹ (58% Ti and 42% S). The polar vibrations' mean frequency, weighted by what each adds and taken over inverse squares, is 278 cm⁻¹. That leaves out those under 207 cm⁻¹, which together add only 0.03.", "Optical vibrations at Γ, without the longitudinal shift, run from 79 to 596 cm⁻¹, and number 21. The lowest one's kinetic energy is 89% S and 11% Ti, and the highest one's 98% S. With the field that a long polar wave brings, the highest frequency in any direction is 596 cm⁻¹."]}, "run_times": {"this_calculation": ["Our DFT code, PBE0 DFPT Γ-point phonons with their ground state (8 atoms, 40 k-points): 15 min on 16 vCPUs (Intel Xeon).", "Our DFT code, r²SCAN DFPT Γ-point phonons with their ground state, 2 runs (8 atoms): 18 s (40 k-points) and 22 s (252 k-points) on 16 vCPUs.", "Our DFT code, PBE0 single point (8 atoms, 60 k-points): 14 s on 16 vCPUs (AMD EPYC).", "Our DFT code, PBE0 DFPT permittivity and Born charges with their ground state (8 atoms, 60 k-points): 21 min on 16 vCPUs (Intel Xeon).", "Our DFT code, PBE0 DFPT permittivity and Born charges with their ground state (8 atoms, 192 k-points): 7.7 min on 32 vCPUs (AMD EPYC).", "Together these used 14 vCPU-hours."]}}